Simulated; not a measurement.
{"formula": "CaSc2Cu3", "space_group": "P4/mmm", "property": "relaxed structure and formation energy", "method": {"name": "r²SCAN", "program": "dft", "known_error": "On alloys and other crystals with few anions or none in our tests, it missed measured formation enthalpies by 0.05 eV per atom and volumes by 1.5% on average. Its competing phases and elements may have used any of our builds. Put on one zero, their energies agreed within 0.13 meV per atom in nine of ten, but about one magnetic run in fifty ended in another state."}, "notes": ["A learned potential took the relaxation's first steps, and DFT finished it. No distortion of lower symmetry was looked for, except any that an order of spins or orbitals brings, so the crystal may be unstable against one.", "The hull is built from a list of measured and predicted phases of these elements, in the same method. Most of those were relaxed by a learned potential and then loosely by DFT, which in a few left the potential's cell as it was.", "In our tests the cohesive energies of 22 transition metals missed by 0.4 eV per atom on average, and a compound carries its elements' errors in proportion.", "The states at the Fermi level are averaged over about 0.1 eV.", "A label such as Cu1 counts that element's sites, in the structure's order.", "The formation energy is relative to fcc Ca, hcp Sc (ferromagnetic in r²SCAN, unlike the real metal; the moments lower that metal by about 40 meV per Sc atom) and fcc Cu.", "Our list of phases has no other structure of this formula, so none was compared."], "values": {"formation_energy_eV_per_atom": -0.179, "energy_above_hull_meV_per_atom": 37, "cohesive_energy_eV_per_atom": 3.82, "band_gap_eV": 0.0, "states_at_fermi_level_per_eV_per_atom": 0.67, "unenhanced_sommerfeld_coefficient_mJ_per_K2_per_mol_of_atoms": 1.59, "density_g_per_cm3": 4.81, "volume_Å3_per_atom": 18.46, "magnetic_order": "none", "dimensions_of_bonding": 3, "is_polar": false, "nearest_neighbours_Å": {"Sc–Cu": 2.72, "Ca–Cu": 3.12}, "neighbours": {"Ca": "8 Cu at 3.12 Å, 4 Ca at 3.33 Å and 2 Sc at 3.41 Å", "Sc": "8 Cu (4 at 2.72 and 4 at 2.84 Å), 5 Sc (1 at 3.16 and 4 at 3.33 Å) and 1 Ca at 3.41 Å", "Cu1": "8 Sc at 2.84 Å and 6 Cu (2 at 2.93 and 4 at 3.33 Å)", "Cu2": "4 Sc at 2.72 Å, 5 Cu (1 at 2.93 and 4 at 3.33 Å) and 4 Ca at 3.12 Å"}, "lowest_mixture_of_other_formulas": [{"formula": "ScCu", "space_group": "Pm-3m", "share_of_atoms": 0.5, "formation_energy_eV_per_atom": -0.27, "structure_is_from": "the Materials Project"}, {"formula": "Ca2Cu", "space_group": "Pnma", "share_of_atoms": 0.25, "formation_energy_eV_per_atom": -0.084, "structure_is_from": "the Materials Project"}, {"formula": "ScCu2", "space_group": "I4/mmm", "share_of_atoms": 0.25, "formation_energy_eV_per_atom": -0.245, "structure_is_from": "the Materials Project"}], "energy_above_that_mixture_meV_per_atom": 37}, "structure": {"cell": {"a": 3.333, "c": 9.972}, "sites": [["Ca", "1a", 0, 0, 0], ["Sc", "2g", 0, 0, 0.3415], ["Cu", "1d", 0.5, 0.5, 0.5], ["Cu", "2h", 0.5, 0.5, 0.2058]], "relaxed_in": "r²SCAN", "before_relaxation": {"source": "a calculated one from the Alexandria database", "space_group": "P4/mmm", "cell": {"a": 3.335, "c": 10.147}, "sites": [["Ca", "1a", 0, 0, 0], ["Sc", "2g", 0, 0, 0.3403], ["Cu", "1d", 0.5, 0.5, 0.5], ["Cu", "2h", 0.5, 0.5, 0.2017]]}}, "notes_on_the_results": {"notes": ["No lower state came from starting with parallel or opposed spins."]}, "run_times": {"relaxation_and_ground_state": ["The learned potential PET-MAD, first guess at the structure, which DFT may not use (6 atoms): 12 s on 4 vCPUs (Intel Xeon).", "r²SCAN single point, 16 runs: from 5 s (6 atoms, 288 k-points, light settings) to 31 s (12 atoms, 144 k-points, spin-polarised, light settings) on 4 vCPUs (AMD EPYC), summing to 4.2 min.", "r²SCAN relaxation (6 atoms, 324 k-points, 5 steps): 10 s on 4 vCPUs (AMD EPYC).", "r²SCAN relaxation (6 atoms, 768 k-points, 5 steps): 8 s on 16 vCPUs (AMD EPYC).", "r²SCAN single point with band energies (6 atoms, 392 k-points, bands at 205 k-points): 14 s on 4 vCPUs (AMD EPYC).", "Together these used 21 vCPU-minutes."]}}